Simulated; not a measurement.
{"formula": "LaRh6As4", "space_group": "P-6m2", "property": "Bader charges", "method": {"name": "r²SCAN, with Bader's analysis of the density", "program": "our DFT code", "known_error": "In our tests on over 100 crystals, our DFT code's and VASP's mean charges of an element differed by 0.01 e in the median, and by about 0.3 e at most, in perchlorates, where our DFT code's match a calculation with all the electrons."}, "notes": ["Sites are numbered by element in the order of the structure's list, and are given only where an element's atoms differ by 0.05 e or more.", "A Bader charge is not an oxidation state: in a salt it's usually smaller, and in an alloy it also counts how the atoms share the space.", "Our own script averages the atoms' charges, and gives any maximum of the density on a bond between two like atoms of a non-metal or metalloid to those atoms.", "Electrons between the atoms, as in an electride, count as an atom's unless the density has a maximum there."], "structure": {"cell": {"a": 7.205, "c": 3.897}, "sites": [["La", "1a", 0, 0, 0], ["Rh", "3j", 0.533, 0.467, 0], ["Rh", "3k", 0.2, 0.8, 0.5], ["As", "1c", "1/3", "2/3", 0], ["As", "3k", 0.8078, 0.1922, 0.5]], "relaxed_in": "r²SCAN", "starting_structure": "a calculated one from the Alexandria database"}, "values": {"mean_charges_e": {"La": 1.58, "Rh": -0.21, "As": -0.08}, "charges_of_unlike_sites_e": {"Rh1": -0.12, "Rh2": -0.3, "As1": 0.09, "As2": -0.14}, "mean_basin_volumes_Å3": {"La": 19.3, "Rh": 15.9, "As": 15.1}}, "ground_state": {"method": "r²SCAN", "program": "our DFT code", "energy_above_hull_meV_per_atom": 17, "magnetic_order": "none"}, "run_times": {"this_property": ["Our DFT code, r²SCAN single point with Bader charges (11 atoms, 637 k-points): 33 s on 4 vCPUs (AMD EPYC)."]}}